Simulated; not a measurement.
{"formula": "La2Fe2Ni15", "space_group": "R-3m", "property": "magnetic ground state among collinear orders", "method": {"name": "r²SCAN", "program": "dft", "known_error": "On metals of V to Ni other than oxides and halides in our tests, it told rightly whether a magnet has a net moment or is an antiferromagnet in 82 of 96, made strong magnets' net moments 14% too large on average, and gave moments to 13 of 22 that have no magnetic order. Its competing phases and elements may have used any of our builds. Put on one zero, their energies agreed within 0.13 meV per atom in nine of ten, but about one magnetic run in fifty ended in another state."}, "notes": ["The moments are spins alone, and a site's is that within a sphere whose radius is about 0.4 of its atom's shortest bond.", "A label such as Ni1 counts that element's sites, in the structure's order.", "Moments that are too large can reverse the polarisation's sign, as they do in iron.", "r²SCAN puts the magnetic metals Cr, Fe and Co too low in energy beside many of their compounds, so one that has been made can seem unstable, most of all where that element is among its competing phases.", "In our tests r²SCAN made most magnetic metals' net moments too large, a few by over half. A weak moment can be several times too large, and even a large one may not be real."], "caution": "Some of these results are doubtful; see the notes after them.", "values": {"magnetic_order": "ferromagnetic", "kind_of_order_is_decided_in_this_method": true, "net_moment_μB_per_formula_unit": 13.28, "magnetisation_T": 0.63, "site_moments_μB": {"La": -0.12, "Fe": 3.01, "Ni1": 0.61, "Ni2": 0.62, "Ni3": 0.55}, "spin_polarisation_at_fermi_level_percent": -63, "list_of_orders": [{"order": "parallel spins", "energy_meV_per_magnetic_atom": 0}, {"order": "spins opposed in none of the Fe–Fe pairs at 2.28 Å and 1/3 at 5.14 Å", "energy_meV_per_magnetic_atom": 16.9}, {"order": "spins opposed in none of the Fe–Fe pairs at 2.28 Å and 2/3 at 5.14 Å", "energy_meV_per_magnetic_atom": 28}, {"order": "spins opposed in none of the Fe–Fe pairs at 2.28 Å and all at 5.14 Å", "energy_meV_per_magnetic_atom": 37}, {"order": "spins opposed in all of the Fe–Fe pairs at 2.28 Å and 1/3 at 5.14 Å", "energy_meV_per_magnetic_atom": 55}]}, "structure": {"cell": {"a": 8.356, "c": 12.17}, "sites": [["La", "6c", 0, 0, 0.3448], ["Fe", "6c", 0, 0, 0.0935], ["Ni", "9d", 0.5, 0, 0.5], ["Ni", "18f", 0.2892, 0, 0], ["Ni", "18h", 0.1631, 0.8369, 0.1755]], "relaxed_in": "r²SCAN", "starting_structure": "a calculated one from the Alexandria database"}, "ground_state": {"method": "r²SCAN", "program": "dft", "energy_above_hull_meV_per_atom": 47}, "notes_on_the_results": {"notes": ["By their coarse meshes of k-points, the list's energies can be several meV off.", "The polarisation is averaged over about 0.1 eV, and is negative since it favours the minority spin.", "This is the lowest state found from ten collinear starts. The list's distances and energies, per Fe or Ni atom, are from rougher runs with fewer k-points, on the structure relaxed from parallel spins. With the two compared states relaxed and with the full k-points, the best other state lies 16.5 meV per Fe or Ni atom higher. The list leaves out further states, from +56 up."]}}